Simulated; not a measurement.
{"formula": "SiP2", "space_group": "Pa-3", "property": "the band gap in LAK, TASK, mTASK or HLE17, semilocal stand-ins for a hybrid", "method": {"name": "a meta-GGA made for gaps, starting from the crystal as relaxed in r²SCAN", "program": "VASP 6.6.1", "settings": {"functional": "LAK"}, "run_in": "LAK", "in_general": "Each meta-GGA is self-consistent on the ground state's structure and magnetic order, without spin–orbit coupling. In our tests against measured gaps, mean errors for s–p semiconductors and wide-gap insulators were: TASK +0.1 and −0.5 eV, mTASK +0.4 and +0.5, LAK −0.2 and −2.4, HLE17 −0.3 and −1.7, and r²SCAN −0.6 and −2.5. All were low for oxides with empty d shells, and TASK averaged −0.7 in oxides and fluorides. VASP gives the levels, and our own scripts find the band edges. Any check in GPAW calls Libxc through a wrapper of our own for LAK and HLE17, and makes some of its PAW files afresh."}, "values": {"band_gap_in_LAK_in_eV": 0, "excess_of_the_least_direct_gap_over_the_band_gap_in_LAK_in_eV": null}, "structure": {"cell": {"a": 5.725}, "sites": [["Si", "4a", 0, 0, 0], ["P", "8c", 0.3914, 0.3914, 0.3914]], "relaxed_in": "r²SCAN", "starting_structure": "a measured one from the Crystallography Open Database"}, "notes_on_the_results": {"notes": ["Band gap in LAK, by VASP, on the structure that r²SCAN gave: none, as the valence and conduction bands overlap, by at least 0.32 eV. The valence bands' top is at a point near k = (0.38, 0, 0), and the conduction bands' bottom at R. Here k is in the reciprocal axes of the conventional cell.", "Band gap in r²SCAN itself, by our DFT code in the ground state: none, as the valence and conduction bands overlap, by at least 0.62 eV. The valence bands' top is at a point near k = (0.36, 0, 0), and the conduction bands' bottom at R."]}, "run_times": {"this_calculation": ["VASP, LAK ground state and band-edge search (12 atoms, 128 k-points): 4.3 min on 16 vCPUs (AMD EPYC)."]}}